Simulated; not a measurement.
{"step": "Ni(PF3)4* → Ni(PF3)3* + PF3*", "covered_by": "Al(CH3)*, 8 in the cell, or 4.9 a nm²", "face": "NiAl(110)", "about": "Part of a network of reactions for the thermal atomic layer deposition of NiAl on itself. The slab was cut from the crystal at rev-vdW-DF2's lattice (a = 2.881 Å), and is 6.2 Å thick, with its lowest 50% of atoms held and Al and Ni outermost. In rev-vdW-DF2 it had the lowest surface energy of 8 endings of 5 low-index faces that aren't polar, each in its smallest cell, at chemical potentials midway between those of the film's equilibria with its two neighbouring solids. In rev-vdW-DF2's tests of this slab with Cl, CO and an adatom, a finer k-mesh than the energies' moved an energy of adsorption by up to 0.02 eV (1.2%), a wider cell (where the site was the same) by 0.01 eV (1.1%), and more held layers by 0.04 eV (2.9%), where the percentages are of those energies' mean size.", "method": "Plane-wave PAW DFT in our DFT code. rev-vdW-DF2 made the structures and vibrations, from starts that learned potentials proposed, and r²SCAN+rVV10, optB88-vdW and RPBE are single points on those structures. optB88-vdW is close kin to rev-vdW-DF2, so their agreement shows little. RPBE has no dispersion, so it binds large fragments too weakly, to the slab and to each other. A star marks what is adsorbed. Energies are electronic, with no zero-point energy unless they say so. PET-MAD ran with D3 dispersion. The slab is Al56Ni56, with its lowest 56 atoms held, in a cell of 1.64 nm² by 27.5 Å, with a dipole correction. Its k-mesh is 2×2 shifted for structures and 3×3 for energies, which are extrapolated from a Gaussian smearing of 0.2 eV. Each energy had a search for lower electronic states. rev-vdW-DF2's also tested for a magnet, and the other methods have spin only where it found one. In a bond or a structure the slab's atoms are marked (s) and the layer's (l), and z is from the slab's highest atom under the layer alone. Atoms count as bonded within 1.22 times the sum of their covalent radii plus 0.1 Å, and hollows of different stacking aren't told apart. Wavenumbers are with the slab held still, so by the reduced mass the stretch of a bond to one of its atoms is too low, by up to about half where that atom is much the lighter. The layer is held still too, so the stretch of a heavy atom's bond to one of its light atoms can be several times too low. The layer's copies are spectators, and whatever the equation names is added to them. Every structure has that same count, which stay whole on the slab but are arranged anew, and its energy is taken against the layer alone, as its own search arranged it, which needn't be the lowest way. What is added can squeeze the spectators into the rest of a small cell, which can cost more than on a wide face at this coverage. Only a metal atom that is added, bare or in a complex, may bond to spectators, and not if one of its ligands is their like. Any other bond to one counts as another species, and so as another step. Whether such a layer would form, or last at a process's temperature, isn't tested here. Each reactant and product is at its lowest found, in a cell of its own with the whole layer. But Ni(PF3)4* was sought by landing the free molecule, so a lower form may lie behind a barrier. A path may pass through such a form, and the values still count from the given one.", "the_layer_alone_in_rev-vdW-DF2": {"copies_by_their_bonds": {"Al to 2 Al and 2 Ni": 8}}, "search": "The learned potential PET-MAD began 18 scans and 40 guesses with the bonds half made, tried tops in 112 further arrangements of the spectators, and refined the lowest. DFT tried 1 of its lowest paths, and a lower one may exist. Moves between sites, of the spectators too, are taken to be faster than the step.", "known_errors": ["Against 15 barriers of small molecules on Ru, Rh, Ir and NiAl, derived from measurements (three are those of functionals that match molecular beams, one of them RPBE), the mean absolute error was 0.41 eV (46% of the mean size) in rev-vdW-DF2, 0.50 (55%) in r²SCAN+rVV10, 0.35 (39%) in optB88-vdW and 0.16 (18%) in RPBE. On average rev-vdW-DF2 put the 7 from the gas 0.56 eV (77%) too low, the 5 splittings on the surface 0.29 eV (31%) too low and the 3 recombinations 0.28 eV (22%) too high. In rev-vdW-DF2, 29 differences between them of over 0.2 eV (0.87 on average) were 58% off, and 86% had the right sign. So rev-vdW-DF2 missed our pass mark (0.2 eV and 25%, with differences under 50% off and 85% right in sign). RPBE met it. Trends between faces are barely tested. No measured case had a halogen, a precursor or a large ligand, or was on Mo or a silicide.", "In all 26 whole reactions that were checked against tabulated enthalpies (of metal halides, carbonyls and RuO₄), all four methods put the way from the gaseous precursor to the film too far uphill, by a mean 1.6 to 1.9 eV a molecule (47% to 57% of the mean size). Their spread doesn't show this error, and how it's shared among the steps is unknown.", "That check is of clean faces. Among spectators only two values were checked, water's binding among O on Ru and CO's barrier to burning among O on Rh (with 0.44 of a layer, against the measured 0.5), and the mean absolute error was 0.18 eV (20% of the mean size) in rev-vdW-DF2, 0.33 (37%) in r²SCAN+rVV10, 0.18 (21%) in optB88-vdW and 0.27 (30%) in RPBE. These are too few for a pass.", "A lower arrangement may exist. A fragment that is no step's reactant has seldom had such a start.", "Of 161 random states and tops on covered faces, a search twice as long from another seed found one lower by over 0.1 eV for 29 (18%), by 1.12 eV at most, and only a higher one for 25. It found one for 1 of the 2 that had none.", "In 14 random cases with no spin in the narrower cells, VASP's r²SCAN+rVV10 gave the saddles' heights over their two ends within 0.008 eV of this program's on average (1.0% of their mean size), and 0.04 eV at worst."], "top_above_the_reactants_eV": {"clean": {"rev-vdW-DF2": 1.29, "r²SCAN+rVV10": 1.52, "optB88-vdW": 1.2, "RPBE": 1.47}}, "top_above_the_free_molecule_eV": {"clean": {"rev-vdW-DF2": 0.84, "r²SCAN+rVV10": 1.01, "optB88-vdW": 0.57, "RPBE": 1.66}}, "top_above_the_products_eV": {"clean": {"rev-vdW-DF2": 2.48, "r²SCAN+rVV10": 3.01, "optB88-vdW": 2.28, "RPBE": 1.7}}, "reaction_energy_eV": {"covered": {"rev-vdW-DF2": -1.03, "r²SCAN+rVV10": -1.27, "optB88-vdW": -0.96, "RPBE": 0.86, "range": "2.13 eV, 207% of their mean size (0.31 eV without RPBE)", "signs": "differ, but only by RPBE's"}, "clean": {"rev-vdW-DF2": -1.19, "r²SCAN+rVV10": -1.48, "optB88-vdW": -1.08, "RPBE": -0.23}}, "in_rev-vdW-DF2": {"apart": {"Ni(PF3)4*": "it lies clear of the slab", "Ni(PF3)3*": "Ni to 1 Al and 1 Ni", "PF3*": "P to 1 Ni"}, "at_the_top": {"bonds_to_the_slab_Å": {"P3–Ni(s)": [2.04]}, "own_bonds_Å": {"F2–P3": 1.6, "P3–F4": 1.6, "P3–F5": 1.59, "Ni1–P7": 2.08, "F6–P7": 1.58, "P7–F8": 1.58, "P7–F9": 1.58, "Ni1–P11": 2.06, "F10–P11": 1.59, "P11–F12": 1.58, "P11–F13": 1.59, "Ni1–P15": 2.09, "F14–P15": 1.58, "P15–F16": 1.59, "P15–F17": 1.58}, "bader_charge_e": -0.41, "bader_charges_e": {"Ni1": 0.1, "F2": -0.82, "P3": 2.21, "F4": -0.83, "F5": -0.82, "F6": -0.81, "P7": 2.35, "F8": -0.79, "F9": -0.79, "F10": -0.83, "P11": 2.3, "F12": -0.8, "F13": -0.83, "F14": -0.79, "P15": 2.33, "F16": -0.8, "F17": -0.79}, "work_function_eV": {"the_layer_alone": 4.13, "with_it": 4.51}, "wavenumbers_cm-1": "17i 12 19 20 28 32 39 47 50 52 57 64 69 81 82 145 151 153 180 188 198 202 203 208 251 308 314 331 333 335 345 345 347 360 366 478 480 483 499 733 759 769 773 780 793 808 809 819 821 832 868", "to_the_nearest_spectators_Å": ["F8–H(l) 2.45", "F16–H(l) 2.80", "F10–Al(l) 3.23"]}}, "notes": ["Some of the clean face's values are from a cell of another width.", "In RPBE the reactant lies above the free molecule at this structure, so barriers and rates from that state mean little there."], "doubts": ["The barrier to getting through the layer from the gas has no estimate here, and may be what limits this step."], "run_times": ["a search for a fragment's layers with the learned potential PET-MAD (212 atoms): 3,991 s on 16 vCPUs (AMD EPYC).", "anneals by molecular dynamics, and relaxations with a learned potential, and not DFT (152 atoms): 133 s on one shared H100.", "relaxations with a learned potential, and not DFT (152 atoms): 2 s on one shared H100.", "rev-vdW-DF2 relaxation of a slab in our DFT code, 4 runs (152 atoms): 298 to 1,719 s each on 16 vCPUs (AMD EPYC, Intel Xeon).", "rev-vdW-DF2 single point on a slab in our DFT code, with a search for lower electronic states, 3 runs (152 atoms): 59 to 816 s each on 16 vCPUs (AMD EPYC, Intel Xeon).", "a search for a fragment's poses with the learned potential PET-MAD (129 atoms): 762 s on 16 vCPUs (AMD EPYC).", "a search for a step's saddles with the learned potential PET-MAD, 2 runs (129 to 169 atoms): 3,671 to 6,511 s each on 16 vCPUs (AMD EPYC, Intel Xeon).", "a search for a fragment's poses among spectators with the learned potential PET-MAD (169 atoms): 795 s on 16 vCPUs (AMD EPYC).", "rev-vdW-DF2 search for a saddle and its ends in our DFT code, with the learned potential PET-MAD choosing the steps (169 atoms): 8,301 s on 16 vCPUs (Intel Xeon).", "r²SCAN+rVV10 single point on a slab in our DFT code, with a search for lower electronic states, 2 runs (152 to 169 atoms): 956 to 1,266 s each on 16 vCPUs (Intel Xeon).", "optB88-vdW single point on a slab in our DFT code, with a search for lower electronic states, 2 runs (152 to 169 atoms): 175 to 196 s each on 16 vCPUs (AMD EPYC, Intel Xeon).", "RPBE single point on a slab in our DFT code, with a search for lower electronic states, 2 runs (152 to 169 atoms): 79 to 95 s each on 16 vCPUs (AMD EPYC).", "rev-vdW-DF2 relaxation of a held top in our DFT code, with the learned potential PET-MAD choosing the steps (169 atoms): 273 s on 16 vCPUs (AMD EPYC).", "a run of our DFT code that needed more memory (169 atoms): 1,159 s on 16 vCPUs (Intel Xeon).", "rev-vdW-DF2 single point on a slab in our DFT code, with a search for lower electronic states (169 atoms): 993 s on 32 vCPUs (Intel Xeon).", "rev-vdW-DF2 force constants of an adsorbate by finite differences in our DFT code, 3 runs (169 atoms): 1,144 to 3,752 s each on 16 vCPUs (AMD EPYC, Intel Xeon)."]}